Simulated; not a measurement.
{"formula": "HfNbSi", "space_group": "Pnma", "property": "optical response and colour of a metal", "method": {"name": "r²SCAN", "program": "dft", "known_error": "In our tests on 21 metals, its reflectance near 633 nm missed the measured one by 4 percentage points in the median, but by 19 to 28 in copper, TiN and AuAl₂, and in an earlier test by 38 in VN."}, "notes": ["The spectrum is that of independent particles, without local fields or spin–orbit coupling. The free electrons' damping isn't calculated, but taken as 0.1 eV. The transitions between bands are smeared by 0.1 eV, and their lifetimes, which would smooth peaks and dips, are left out.", "A reflectance is a flat surface's at normal incidence, and the colour is that of its mirror reflection in daylight. They and ε are means over polarisations. The film is free-standing and has that mean ε, and the sunlight is AM1.5G. The sphere is far smaller than the wavelength, and a value for a range is a mean over photon energy.", "The lowest plasmon is taken as the first energy at which ε₁ rises through zero with an ε₂ under 2, or under 5 if that zero is sharp. The strongest peak of energy loss can lie far higher. Over 8 eV ε₁ often grazes zero, so the plasmon can be many eV wide, and another zero could have counted. Its energy hasn't been tested against measurement."], "structure": {"cell": {"a": 6.965, "b": 3.606, "c": 8.429}, "sites": [["Hf", "4c", 0.0455, 0.25, 0.1658], ["Nb", "4c", 0.1317, 0.25, 0.5592], ["Si", "4c", 0.2513, 0.25, 0.8598]], "relaxed_in": "r²SCAN", "starting_structure": "a calculated one from the Open Quantum Materials Database"}, "values": {"unscreened_plasma_energy_of_free_electrons_eV": 3.16, "least_unscreened_plasma_energy_over_polarisations_eV": 2.76, "polarisation_of_plasmon_and_onset": "along b", "lowest_plasmon_eV": 19.14, "interband_onset_eV": null, "reflectance_percent": {"450 nm": 49, "550 nm": 52, "633 nm": 53, "650 nm": 53}, "permittivity_at_633_nm": {"ε1": 3.6, "ε2": 22}, "interband_ε2": {"0.5 eV": 52, "0.75 eV": 46, "1 eV": 35, "1.25 eV": 32, "1.5 eV": 25, "2 eV": 21, "3 eV": 14, "5 eV": 10}, "colour_CIELAB": {"L*": 77, "a*": -1, "b*": 3, "C*": 3}, "sunlight_absorbed_by_an_opaque_piece_percent": 45, "daylight_through_a_10_nm_film_percent": 22, "width_of_hyperbolic_range_eV": 0.0, "absorption_of_a_small_sphere_in_water_um2_per_um3": {"400 to 700 nm": 13, "700 to 1350 nm": 4.6}, "mean_interband_ε2_from_800_to_2500_nm": 37}, "ground_state": {"method": "r²SCAN", "program": "dft", "energy_above_hull_meV_per_atom": 0, "magnetic_order": "none"}, "notes_on_the_results": {"notes": ["The free electrons' plasma energy is 3.16 eV (2.8 along a, 3.8 along b and 2.8 along c). The plasmon is given for light polarised along b, where the crystal conducts best. That polarisation's ε₁ first rises through zero at 0.90 eV, but with an ε₂ of 26 that is too damped to count as a plasmon. The lowest zero that is sharp, or has little loss, is the plasmon at 19.14 eV.", "For light polarised along b, the ε₂ of the transitions between bands is already over 1 at 0.3 eV, the lowest energy that is looked at, so no onset is given. A clear window, in which it stays under 1 just above the plasmon, is looked for only where the plasmon lies under 5 eV.", "The absorption of a small sphere of it in water has no strong, clear peak between 0.5 and 5 eV, but rises to 51 μm² per μm³ by 5 eV. The sphere's plasmon needs ε₁ near −3.5 and a small ε₂.", "From 5.47 eV to 7.51 eV, ε₁ is negative for one polarisation and positive for another, and that is the widest of several such stretches. But to count as hyperbolic it has to be larger in size than ε₂ in both, and no such range is 0.05 eV wide. Within that stretch it comes nearest at 6.04 eV, where ε is −0.45 + 6.9i along a, −1.9 + 7.8i along b and 1.7 + 6.7i along c."]}, "run_times": {"this_property": ["r²SCAN single point with independent-particle optics (12 atoms, 280 k-points, 140-point k-mesh for the optics, 191 bands, k·p interpolation between the k-points): 2.3 min on 4 vCPUs (AMD EPYC)."]}}